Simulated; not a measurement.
{"formula": "BaAgGaF6", "space_group": "P312", "property": "lattice thermal conductivity", "of": {"temperature_K": 300}, "method": {"name": "harmonic phonons by finite displacements in r²SCAN", "program": "Our DFT code for the forces and phonopy 4.13 for the interpolation, with our own scripts for the force constants and sums", "known_error": "In our tests of r²SCAN, 11 of 136 crystals with a measured structure had an imaginary mode, and in 7 crystals whose lowest mode was at 20i to 73i cm⁻¹, VASP's lay within 9 cm⁻¹ of it."}, "notes": ["The remaining notes are on the crystal's structure and ground state.", "r²SCAN puts Cu's and Ag's filled d levels too high, so such a compound's gap is typically 1 to 2 eV too narrow, and can close."], "caution": "Some of these results are doubtful; see the notes after them.", "values": {"conductivity_W_per_m_K": null}, "structure": {"cell": {"a": 5.794, "c": 5.236}, "sites": [["Ag", "1a", 0, 0, 0], ["Ba", "1d", "1/3", "2/3", 0.5], ["Ga", "1e", "2/3", "1/3", 0], ["F", "6l", 0.4003, 0.0627, 0.7918]], "relaxed_in": "r²SCAN", "starting_structure": "a calculated one from the Alexandria database"}, "ground_state": {"method": "r²SCAN", "program": "our DFT code", "energy_above_hull_meV_per_atom": 51, "magnetic_order": "none"}, "notes_on_the_results": {"notes": ["No conductivity was calculated, since the Boltzmann equation needs every phonon to be real.", "There are imaginary modes at 3 of the 4 wavevectors that were calculated. The lowest calculated mode is 45i cm⁻¹ at Γ. It has 58% of its kinetic energy on F, 25% on Ag and 11% on Ga. F moves furthest. So the crystal would distort at 0 K, unless zero-point motion prevents it. Heat can make such a structure stable, which harmonic phonons can't show."]}, "run_times": {"this_property": ["Our DFT code, r²SCAN single point, 13 runs (9 atoms, 192 k-points): 17 to 27 s each on 4 vCPUs (AMD EPYC), summing to 4.8 min.", "Our DFT code, r²SCAN single point, 34 runs (18 atoms, 96 k-points): 11 to 17 s each on 16 vCPUs, summing to 7.8 min.", "Our DFT code, r²SCAN DFPT permittivity and Born charges with their ground state (9 atoms, 80 k-points, further k-points of its own for the field's response): 28 s on 4 vCPUs (AMD EPYC).", "phonopy, phonon spectrum and thermal properties from given force constants (9 atoms): 3 s on 4 vCPUs (AMD EPYC).", "phonopy, phonon density of states from given force constants (9 atoms): 2 s on 4 vCPUs (AMD EPYC).", "Together these used 2.5 vCPU-hours."]}}